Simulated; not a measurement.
{"formula": "SnP", "space_group": "P4/mmm", "property": "Mössbauer parameters", "of": {"nucleus": "119Sn"}, "method": {"name": "r²SCAN", "program": "dft", "known_error": "In our tests its isomer shifts missed 27 measured ones by 0.12 mm/s on average, and its splittings were typically a quarter off, and too large for tin(II)."}, "notes": ["The parameters are for atoms at rest. Velocities are for the γ ray of 23.87 keV. The splitting has the sign of eQVzz, for the excited level's tabulated quadrupole moment Q of −132 mb (Stone, IAEA, INDC(NDS)-0833, 2021).", "The isomer shift is against CaSnO₃ or SnO₂, from the density at the nucleus by a straight line that is fitted to the measured shifts of 27 sites. How well it ranks similar crystals hasn't been tested.", "Spin–orbit coupling is left out, which can move the gradients at and beside Sn. In our tests it moved some heavy elements' by next to nothing, and Bi's in Bi₂Se₃ by over half."], "caution": "The crystal's structure or ground state is in some doubt; see the notes after the results.", "structure": {"cell": {"a": 3.926, "c": 5.971}, "sites": [["Sn", "2g", 0, 0, 0.2458], ["P", "2h", 0.5, 0.5, 0.3187]], "relaxed_in": "r²SCAN", "starting_structure": "a calculated one from the Alexandria database"}, "values": {"sites": {"Sn": {"isomer_shift_mm_per_s": 2.44, "quadrupole_splitting_mm_per_s": 1.36, "Vzz_1e21_V_per_m2": -16.5, "asymmetry": 0, "Vzz_axis": "along c (towards a neighbouring Sn)"}}}, "ground_state": {"method": "r²SCAN", "program": "dft", "energy_above_hull_meV_per_atom": 58, "magnetic_order": "none"}, "notes_on_the_results": {"notes": ["By Löwdin's projections, Sn's valence shell holds 1.52 s and 2.24 p electrons, of which the p orbital along the axis of Vzz holds 0.88 electrons, and the two across it 0.68 each on average. These counts move charge from anions to cations, so they compare only between sites with like neighbours, and to about 0.03 electron. In our tests such counts followed large changes of a gradient, but not always those of about 10%. In a few test crystals an s electron was worth about +3.6 mm/s of shift, and a p electron −0.4.", "The remaining notes are on the crystal's structure and ground state.", "The crystal lies 58 meV per atom above another structure of this formula, one from our own calculations in space group P-3.", "Another structure of this formula, a measured one (COD 4343767) in space group I4mm, lies 17 meV per atom below the crystal."]}, "run_times": {"this_property": ["r²SCAN single point with electric field gradients (4 atoms, 10,400 k-points): 12 s on 16 vCPUs (Intel Xeon).", "r²SCAN single point with electric field gradients (4 atoms, 4,356 k-points): 32 s on 4 vCPUs (Intel Xeon).", "r²SCAN single point (4 atoms, 2,268 k-points): 19 s on 4 vCPUs (Intel Xeon).", "Together these used 6.6 vCPU-minutes."]}}